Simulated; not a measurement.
{"formula": "Na3Li2TcO6", "space_group": "C2/m", "property": "orbital make-up of the electronic states", "method": {"name": "r²SCAN, with Löwdin's projections of the states", "program": "our DFT code", "known_error": "In our tests on 61 crystals, our DFT code and VASP agreed within 0.05 eV on a centre and 1 point on a share nine times in ten, but another choice of orbitals often changes a share by 10 to 60% of itself, and typically moves a centre by 0.1 eV, or by 0.3 for an early metal's d and 0.7 for a metal's p."}, "notes": ["Our DFT code projects the states on free atoms' orbitals, made orthogonal by Löwdin's method, and our own script averages over energy, so counts and shares are approximate.", "A shell's centre is the mean energy of the middle 80% of its filled states, over all its element's atoms, and its marks are the means around their 10% and 90% points. Its count includes its share of the bonds, so a formally empty shell has one too.", "What a shell has below the lowest energy that is counted, as in the 2s bands of N, O and F, is left out, so its count can be short.", "Energies are from the valence-band top, and states are counted down to −12 eV. A shell may have gaps between its marks, so its centre is a mean and needn't be a level. Weight in a distant band can pull a mark far out, and the centre too.", "The shares of the highest filled and the lowest empty state are means over any states that are degenerate with them. Those within 0.3 eV can differ, since a flatter band nearby can outweigh that state.", "The rest of the states lies in shells that aren't named, such as most elements' outer s, or in no orbital, as between the atoms. Most metals' empty p shells aren't projected on, so their neighbours' counts and shares take in part of that weight.", "The remaining notes are on the crystal's structure and ground state.", "The gap in r²SCAN is typically 20 to 30% too narrow, by our tests."], "structure": {"cell": {"a": 5.226, "b": 9.051, "c": 5.495, "beta": 108.38}, "sites": [["Na", "2a", 0, 0, 0], ["Na", "4g", 0, 0.3224, 0], ["Li", "4h", 0, 0.1669, 0.5], ["Tc", "2d", 0, 0.5, 0.5], ["O", "4i", 0.2738, 0, 0.7062], ["O", "8j", 0.218, 0.3511, 0.7048]], "relaxed_in": "r²SCAN", "starting_structure": "a calculated one from the Alexandria database"}, "values": {"filled_shells": {"Tc 4d": {"electrons_per_atom": 4.2, "centre_eV": -4.62, "lower_mark_eV": -5.0, "upper_mark_eV": -4.0}, "O 2p": {"electrons_per_atom": 5.0, "centre_eV": -1.74, "lower_mark_eV": -4.6, "upper_mark_eV": -0.3}}, "shares_within_0.3_eV_of_the_valence_band_top_percent": {"O 2p": 98, "the rest": 1}, "shares_within_0.3_eV_of_the_conduction_band_bottom_percent": {"Tc 4d": 54, "O 2p": 40, "the rest": 6}, "shares_of_the_highest_filled_state_percent": {"O 2p": 99, "the rest": 1}, "shares_of_the_lowest_empty_state_percent": {"Tc 4d": 57, "O 2p": 35, "the rest": 8}}, "ground_state": {"method": "r²SCAN", "program": "our DFT code", "energy_above_hull_meV_per_atom": 12, "magnetic_order": "none"}, "run_times": {"this_property": ["Our DFT code, r²SCAN single point with density of states (12 atoms, 180 k-points, 1,859-point k-mesh for the density of states): 27 s on 16 vCPUs (Intel Xeon)."]}}